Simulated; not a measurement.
{"material": "HfO2 with Ta on 3.12% of the cation sites and N on 1.56% of the anion sites, stress-free", "series": ["Fluorite oxides with 1 Ta on cation sites and 1 N on anion sites, in a cell of 32 formula units, stress-free: the host changes", "HfO2 with 1 X on cation sites and 1 N on anion sites, in a cell of 32 formula units, stress-free: the element X changes", "HfO2 with n Ta on cation sites and n N on anion sites, in a cell of 32 formula units, stress-free: the number n changes"], "method": "Plane-wave PAW DFT in our DFT code, with static nuclei, in a neutral periodic cell of 32 formula units, Hf31TaO63N. Structures were searched with the learned potential PET-MAD, which also proposed the steps, and relaxed on r²SCAN+rVV10's forces at the k-point (¼, ¼, ¼). Values in r²SCAN, PBEsol and LDA are each relaxed again in that functional, on its own lattice, and HSE06's are single points on the r²SCAN+rVV10 structures. Energies, gaps and charges are taken on four k-points that include Γ, after a search for lower electronic states, which also tries spin in the main method, and in the others if the gap is narrow. A gap is between the last filled and the first empty level there, a defect's included. The smooth cutoff is centred at 570 eV, or 510 eV in HSE06. The cell's edges are free and its angles held, but for the monoclinic phase's own. The polar phase's long axis is a, its polar and spacer layers alternate along b, and its polar axis is c. Space groups are those of the pure oxides. Each phase was tested for a plateau by relaxing its atoms further, towards 0.001 eV/Å, and then its cell if they moved, and any fall of over 0.5 meV per formula unit was kept. The cations are in one fixed quasi-random arrangement. Coordinations are Hoppe's effective ones, with their weighted bond lengths. PET-MAD tried each compensating vacancy or guest anion on each site in turn, separately in each stress-free phase. The search for the tetragonal phase leans against forms in which Hf and Zr lose their eighth bond, and of two searches for a sevenfold phase, one that keeps it whole is preferred to one that half collapses. Two cells' levels are lined up by the mean electrostatic potential at their O atoms. There is no vibrational, surface or interface energy.", "known_errors": ["The checks against measurements give mean differences, for r²SCAN+rVV10 unless another method is named. Our marks were set beforehand. A value's is in brackets, and changes between compositions or stresses have to be within 50% of their size, with 80% going the right way.", "The polar phase's lattice constants, against measured ones of HfO2 with Ce, Y or Zr and of ZrO2: 0.6% off on 16 values (mark 1%). This met our marks.", "The HSE06 gap, against a film of Hf0.5Zr0.5O2: 6% too high on 1 value (mark 10%). This met our marks.", "The tetragonal phase's energy over the monoclinic's at 0 K, against the heats of that change in hot HfO2 and ZrO2: 28% too high on 2 values (mark 30%); the change is 98% off. This missed our marks.", "Whether the dopants with which one lab found a high remanent polarisation (Y, La, Sr, Ba, Nd, Sm and Er) favour polar over monoclinic HfO2, at 6.25%, more than those with a low one (Al, Ga, In, Mg, Co and Ni): 42 of 42 pairs go the right way. This met our marks. The order within either group wasn't tested.", "Which way HfO2's phases move with more Y, Sr, Ba, Mg or Ce, against experiment: 5 of 6 go the right way. This met our marks. The wrong one is Mg's.", "Other dopants weren't checked, nor the effects of vacancies or strain.", "VASP's r²SCAN+rVV10 differs by 6% on 23 energies (of 36 meV per formula unit on average).", "In undoped crystals, on 33 energies (of 47 meV per formula unit on average), the differences from the RPA are 6% for r²SCAN+rVV10, 33% for r²SCAN, 13% for PBEsol, 35% for LDA and 50% for HSE06.", "A doped cell's stress-free phases are searched twice, the second time harder. So a lower form may remain.", "Another quasi-random arrangement of the dopants changed 84 energies between phases by 24% on average, and 28 meV per formula unit at most."], "doubts": ["Some of these results are doubtful; see the notes after them."], "energy_over_the_polar_phase_meV_per_formula_unit": {"monoclinic (P2₁/c)": {"r²SCAN+rVV10": -48.2, "r²SCAN": -65.6, "PBEsol": -64.7, "LDA": -53.9, "HSE06": -73.5, "methods_agree_on_the_sign": "yes"}, "antipolar orthorhombic (Pbca)": {"r²SCAN+rVV10": -18.5, "r²SCAN": -14.7, "PBEsol": -15.9, "LDA": -17.9, "HSE06": -12.4, "methods_agree_on_the_sign": "yes"}, "tetragonal (P4₂/nmc)": {"r²SCAN+rVV10": 77.6, "r²SCAN": 74.1, "PBEsol": 70.5, "LDA": 71.3, "HSE06": 69.9, "methods_agree_on_the_sign": "yes"}, "non-polar orthorhombic (Pbcn)": {"r²SCAN+rVV10": 60.3, "r²SCAN": 15.0, "PBEsol": 59.0, "LDA": 119.0, "HSE06": -8.6, "methods_agree_on_the_sign": "no"}}, "lowest_of_these": {"r²SCAN+rVV10": "monoclinic", "r²SCAN": "monoclinic", "PBEsol": "monoclinic", "LDA": "monoclinic", "HSE06": "monoclinic"}, "changes": {"from": "HfO2, stress-free", "the monoclinic (P2₁/c) phase's energy over the polar phase's, in meV per formula unit": {"r²SCAN+rVV10": -4.0, "r²SCAN": -3.9, "PBEsol": -3.9, "LDA": -4.3, "HSE06": -4.2, "methods_agree_on_the_sign": "yes"}, "the antipolar orthorhombic (Pbca) phase's energy over the polar phase's, in meV per formula unit": {"r²SCAN+rVV10": 1.3, "r²SCAN": 1.3, "PBEsol": 0.8, "LDA": 0.7, "HSE06": 1.0, "methods_agree_on_the_sign": "too close to tell"}, "the tetragonal (P4₂/nmc) phase's energy over the polar phase's, in meV per formula unit": {"r²SCAN+rVV10": -3.7, "r²SCAN": -8.6, "PBEsol": -4.8, "LDA": 3.0, "HSE06": -7.3, "methods_agree_on_the_sign": "no"}, "the non-polar orthorhombic (Pbcn) phase's energy over the polar phase's, in meV per formula unit": {"r²SCAN+rVV10": -5.6, "r²SCAN": -5.4, "PBEsol": -3.6, "LDA": -4.0, "HSE06": -4.5, "methods_agree_on_the_sign": "yes"}, "the polar phase's gap, in eV": {"r²SCAN+rVV10": -0.9, "r²SCAN": -0.87, "PBEsol": -0.76, "LDA": -0.78, "HSE06": -1.03, "methods_agree_on_the_sign": "yes"}, "the polar phase's last filled and first empty levels, in eV": {"HSE06": [0.51, -0.52]}}, "phases": {"polar orthorhombic (Pca2₁)": {"search": "PET-MAD relaxed 91 starts, of which 91 kept this phase, and r²SCAN+rVV10 refined 13.", "r²SCAN+rVV10": {"a_b_c_A": [5.23, 5.013, 5.043], "volume_per_cation_site_A3": 33.05, "by_element": {"Ta": {"coordination": 6.5, "bond_A": 2.058, "bader_charge_e": 2.96}, "Hf": {"coordination": 6.8, "bond_A": 2.132, "bader_charge_e": 2.73}, "O": {"coordination": 3.4, "bond_A": 2.129, "bader_charge_e": -1.36}, "N": {"coordination": 3.6, "bond_A": 2.095, "bader_charge_e": -1.66}}, "mean_anion_shifts_from_fluorite_A": {"tetragonal_along_a": 0.353, "polar_along_c": 0.285, "antipolar_along_c": 0.285}, "rms_shift_from_the_pure_phase_A": 0.04}, "r²SCAN": {"a_b_c_A": [5.246, 5.025, 5.058]}, "PBEsol": {"a_b_c_A": [5.227, 5.013, 5.041]}, "LDA": {"a_b_c_A": [5.18, 4.973, 4.997]}, "gap_eV": {"r²SCAN+rVV10": 4.08, "r²SCAN": 4.11, "PBEsol": 3.62, "LDA": 3.59, "HSE06": 5.11}, "lowest_sites_found": [{"what": "N", "bonded_sites": ["Hf", "Hf", "Hf", "Ta"], "nearest_dopant_A": 2.1}]}, "monoclinic (P2₁/c)": {"search": "PET-MAD relaxed 91 starts, of which 91 kept this phase, and r²SCAN+rVV10 refined 12.", "r²SCAN+rVV10": {"a_b_c_A": [5.264, 5.088, 5.176], "angles_deg": [90.0, 90.0, 99.3], "volume_per_cation_site_A3": 34.2, "by_element": {"Ta": {"coordination": 6.5, "bond_A": 2.058, "bader_charge_e": 2.95}, "Hf": {"coordination": 6.7, "bond_A": 2.126, "bader_charge_e": 2.72}, "O": {"coordination": 3.4, "bond_A": 2.125, "bader_charge_e": -1.36}, "N": {"coordination": 3.6, "bond_A": 2.114, "bader_charge_e": -1.68}}}, "r²SCAN": {"a_b_c_A": [5.296, 5.11, 5.175], "angles_deg": [90.0, 90.0, 99.5]}, "PBEsol": {"a_b_c_A": [5.272, 5.093, 5.171], "angles_deg": [90.0, 90.0, 99.6]}, "LDA": {"a_b_c_A": [5.217, 5.046, 5.136], "angles_deg": [90.0, 90.0, 99.6]}, "gap_eV": {"r²SCAN+rVV10": 4.12, "r²SCAN": 4.13, "PBEsol": 3.63, "LDA": 3.59, "HSE06": 5.13}, "last_filled_and_first_empty_levels'_shifts_from_the_polar_phase_eV": {"HSE06": [-0.11, -0.08]}, "lowest_sites_found": [{"what": "N", "bonded_sites": ["Hf", "Hf", "Hf", "Ta"], "nearest_dopant_A": 2.1}]}, "antipolar orthorhombic (Pbca)": {"search": "PET-MAD relaxed 91 starts, of which 91 kept this phase, and r²SCAN+rVV10 refined 14.", "r²SCAN+rVV10": {"a_b_c_A": [5.216, 4.988, 5.047], "volume_per_cation_site_A3": 32.82, "by_element": {"Ta": {"coordination": 6.8, "bond_A": 2.067, "bader_charge_e": 2.96}, "Hf": {"coordination": 6.9, "bond_A": 2.135, "bader_charge_e": 2.73}, "N": {"coordination": 3.8, "bond_A": 2.102, "bader_charge_e": -1.66}, "O": {"coordination": 3.4, "bond_A": 2.131, "bader_charge_e": -1.36}}}, "r²SCAN": {"a_b_c_A": [5.226, 5.003, 5.061]}, "PBEsol": {"a_b_c_A": [5.214, 4.988, 5.045]}, "LDA": {"a_b_c_A": [5.173, 4.946, 5.0]}, "gap_eV": {"r²SCAN+rVV10": 4.22, "r²SCAN": 4.22, "PBEsol": 3.74, "LDA": 3.71, "HSE06": 5.26}, "last_filled_and_first_empty_levels'_shifts_from_the_polar_phase_eV": {"HSE06": [-0.21, -0.06]}, "lowest_sites_found": [{"what": "N", "bonded_sites": ["Hf", "Hf", "Hf", "Ta"], "nearest_dopant_A": 2.2}]}, "tetragonal (P4₂/nmc)": {"search": "PET-MAD relaxed 91 starts, of which 90 kept this phase, and r²SCAN+rVV10 refined 17.", "r²SCAN+rVV10": {"a_b_c_A": [5.184, 5.051, 5.079], "volume_per_cation_site_A3": 33.25, "by_element": {"Ta": {"coordination": 4.9, "bond_A": 1.971, "bader_charge_e": 2.92}, "Hf": {"coordination": 6.5, "bond_A": 2.128, "bader_charge_e": 2.73}, "O": {"coordination": 3.3, "bond_A": 2.125, "bader_charge_e": -1.36}, "N": {"coordination": 3.2, "bond_A": 2.066, "bader_charge_e": -1.68}}, "rms_shift_from_the_pure_phase_A": 0.26, "share_of_Hf_and_Zr_with_eight_bonds_of_those_that_vacancies_allow": 0.35}, "r²SCAN": {"a_b_c_A": [5.21, 5.063, 5.092]}, "PBEsol": {"a_b_c_A": [5.172, 5.05, 5.085]}, "LDA": {"a_b_c_A": [5.111, 5.009, 5.045]}, "gap_eV": {"r²SCAN+rVV10": 4.43, "r²SCAN": 4.45, "PBEsol": 3.93, "LDA": 3.91, "HSE06": 5.49}, "last_filled_and_first_empty_levels'_shifts_from_the_polar_phase_eV": {"HSE06": [-0.24, 0.14]}, "lowest_sites_found": [{"what": "N", "bonded_sites": ["Hf", "Hf", "Hf", "Ta"], "nearest_dopant_A": 2.1}]}, "non-polar orthorhombic (Pbcn)": {"search": "PET-MAD relaxed 91 starts, of which 91 kept this phase, and r²SCAN+rVV10 refined 8.", "r²SCAN+rVV10": {"a_b_c_A": [5.713, 4.897, 5.199], "volume_per_cation_site_A3": 36.37, "by_element": {"Ta": {"coordination": 5.4, "bond_A": 1.994, "bader_charge_e": 2.92}, "Hf": {"coordination": 5.8, "bond_A": 2.082, "bader_charge_e": 2.74}, "O": {"coordination": 2.9, "bond_A": 2.08, "bader_charge_e": -1.37}, "N": {"coordination": 2.5, "bond_A": 1.993, "bader_charge_e": -1.63}}}, "r²SCAN": {"a_b_c_A": [5.74, 4.901, 5.217]}, "PBEsol": {"a_b_c_A": [5.715, 4.901, 5.195]}, "LDA": {"a_b_c_A": [5.646, 4.878, 5.144]}, "gap_eV": {"r²SCAN+rVV10": 4.34, "r²SCAN": 4.32, "PBEsol": 3.87, "LDA": 3.9, "HSE06": 5.35}, "last_filled_and_first_empty_levels'_shifts_from_the_polar_phase_eV": {"HSE06": [-0.02, 0.22]}, "lowest_sites_found": [{"what": "N", "bonded_sites": ["Hf", "Hf", "Ta"], "nearest_dopant_A": 2.0}]}}, "r²SCAN+rVV10_structure_of_the_polar_phase": {"cell_A": [[10.459, 0.0, 0.0], [0.0, 10.026, 0.0], [0.0, 0.0, 10.085]], "fractional_positions": {"Ta": "0.0109 0.0145 0.0034", "Hf": "0.0162 0.0089 0.5000; 0.9829 0.2382 0.2483; 0.9827 0.2423 0.7479; 0.0162 0.5083 0.0001; 0.0158 0.5080 0.4995; 0.9839 0.7410 0.2500; 0.9846 0.7413 0.7493; 0.2348 0.0078 0.2495; 0.2329 0.0072 0.7519; 0.2670 0.2422 0.0007; 0.2666 0.2406 0.5000; 0.2336 0.5082 0.2498; 0.2338 0.5091 0.7494; 0.2657 0.7422 0.0005; 0.2663 0.7408 0.4993; 0.5164 0.0093 0.9999; 0.5168 0.0088 0.4993; 0.4845 0.2410 0.2499; 0.4836 0.2413 0.7495; 0.5167 0.5084 0.0002; 0.5167 0.5087 0.5003; 0.4845 0.7411 0.2501; 0.4836 0.7410 0.7502; 0.7359 0.0104 0.2477; 0.7328 0.0086 0.7483; 0.7689 0.2378 0.0005; 0.7662 0.2413 0.4991; 0.7341 0.5083 0.2501; 0.7340 0.5090 0.7524; 0.7649 0.7428 0.0027; 0.7664 0.7415 0.5001", "O": "0.1349 0.1411 0.1233; 0.1177 0.1441 0.3747; 0.1332 0.1456 0.6272; 0.1101 0.1420 0.8796; 0.0672 0.4084 0.1782; 0.1842 0.4103 0.4311; 0.0662 0.4116 0.6806; 0.1837 0.4097 0.9293; 0.1333 0.6443 0.1252; 0.1173 0.6443 0.3748; 0.1324 0.6463 0.6252; 0.1164 0.6462 0.8757; 0.0657 0.9096 0.1746; 0.1832 0.9095 0.4292; 0.0657 0.9112 0.6812; 0.1832 0.9135 0.9349; 0.3834 0.1042 0.1251; 0.3674 0.1043 0.3747; 0.3827 0.1041 0.6252; 0.3652 0.1065 0.8750; 0.3159 0.3381 0.1812; 0.4345 0.3383 0.4324; 0.3161 0.3395 0.6813; 0.4347 0.3388 0.9320; 0.3830 0.6049 0.1251; 0.3674 0.6042 0.3750; 0.3828 0.6051 0.6249; 0.3664 0.6051 0.8752; 0.3160 0.8381 0.1823; 0.4340 0.8389 0.4315; 0.3148 0.8390 0.6819; 0.4332 0.8403 0.9309; 0.6313 0.1469 0.1245; 0.6179 0.1451 0.3742; 0.6321 0.1458 0.6244; 0.6177 0.1449 0.8742; 0.5649 0.4122 0.1831; 0.6839 0.4113 0.4315; 0.5659 0.4118 0.6828; 0.6850 0.4123 0.9335; 0.6332 0.6452 0.1252; 0.6173 0.6457 0.3756; 0.6335 0.6452 0.6259; 0.6163 0.6462 0.8760; 0.5665 0.9106 0.1799; 0.6848 0.9114 0.4334; 0.5653 0.9109 0.6815; 0.6847 0.9112 0.9311; 0.8672 0.1043 0.3762; 0.8823 0.1051 0.6240; 0.8695 0.1025 0.8714; 0.8160 0.3395 0.1815; 0.9338 0.3387 0.4318; 0.8151 0.3393 0.6811; 0.9323 0.3420 0.9268; 0.8839 0.6044 0.1253; 0.8674 0.6044 0.3755; 0.8837 0.6047 0.6261; 0.8669 0.6118 0.8763; 0.8140 0.8348 0.1863; 0.9352 0.8387 0.4320; 0.8166 0.8389 0.6831; 0.9369 0.8491 0.9370", "N": "0.8871 0.0998 0.1204"}}, "notes_on_the_results": {"doubts": ["The cell that is listed as tetragonal is so only on average. It has distorted with the cell's own period, and only 35% of the Hf and Zr that could have eight bonds keep them. An undistorted tetragonal phase would lie higher."]}, "run_times": ["one phase's search with PET-MAD, and its r²SCAN+rVV10 relaxations in our DFT code, 10 runs (96 atoms): 309 to 2,579 s each on 8 vCPUs (AMD EPYC, Intel Xeon).", "tighter r²SCAN+rVV10 relaxations of the phases in our DFT code, 6 runs (96 atoms): 54 to 300 s each on 8 vCPUs (AMD EPYC, AMD EPYC 9755, Intel Xeon).", "r²SCAN+rVV10 single points in our DFT code, with a search for lower electronic states and Bader charges (96 atoms): 2,982 s on 8 vCPUs (Intel Xeon).", "the phases, bands and saddle relaxed again in r²SCAN, in our DFT code, with steps from PET-MAD (96 atoms): 1,653 s on 8 vCPUs (AMD EPYC).", "tighter r²SCAN relaxations of the phases in our DFT code (96 atoms): 798 s on 8 vCPUs (Intel Xeon).", "r²SCAN single points in our DFT code, with a search for lower electronic states (96 atoms): 2,202 s on 8 vCPUs (Intel Xeon).", "the phases, bands and saddle relaxed again in PBEsol, in our DFT code, with steps from PET-MAD (96 atoms): 2,797 s on 8 vCPUs (Intel Xeon).", "tighter PBEsol relaxations of the phases in our DFT code (96 atoms): 210 s on 8 vCPUs (AMD EPYC).", "PBEsol single points in our DFT code, with a search for lower electronic states (96 atoms): 318 s on 8 vCPUs (Intel Xeon).", "the phases, bands and saddle relaxed again in LDA, in our DFT code, with steps from PET-MAD (96 atoms): 1,669 s on 8 vCPUs (Intel Xeon).", "tighter LDA relaxations of the phases in our DFT code (96 atoms): 257 s on 8 vCPUs (Intel Xeon).", "LDA single points in our DFT code, with a search for lower electronic states (96 atoms): 279 s on 8 vCPUs (Intel Xeon).", "HSE06 single points in our DFT code, with a search for lower electronic states (96 atoms): 9,970 s on 16 vCPUs (Intel Xeon).", "r²SCAN+rVV10 single points in our DFT code, with a search for lower electronic states (96 atoms): 325 s on 8 vCPUs (Intel Xeon).", "HSE06 single points in our DFT code, with a search for lower electronic states (96 atoms): 94 s on one H100."]}